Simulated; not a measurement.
{"formula": "SmAgSi", "space_group": "P-62m", "property": "band gap", "method": {"name": "HSE06, without phonons or spin–orbit coupling", "program": "our DFT code", "known_error": "In our tests HSE06 closed several narrow gaps, of up to 0.3 eV, and an optical one of 0.75 eV. A zero can also be false where the real crystal has a lower symmetry."}, "notes": ["The remaining notes are on the crystal's structure and ground state.", "Sm is calculated as trivalent, with its 4f electrons held in the core, so their moment and levels are left out. Its PAW file is pslibrary's, regenerated with an added f projector that was set by agreement with VASP."], "values": {"band_gap_eV": 0.0}, "structure": {"cell": {"a": 7.14, "c": 4.259}, "sites": [["Sm", "3f", 0.4163, 0, 0], ["Ag", "3g", 0.7516, 0, 0.5], ["Si", "1a", 0, 0, 0], ["Si", "2d", "1/3", "2/3", 0.5]], "relaxed_in": "r²SCAN", "starting_structure": "a calculated one from the Materials Project"}, "ground_state": {"method": "r²SCAN", "program": "our DFT code", "energy_above_hull_meV_per_atom": 0, "band_gap_eV": 0.0, "magnetic_order_without_4f_moments": "none"}, "notes_on_the_results": {"notes": ["The valence and conduction bands overlap, by at least 0.31 eV."]}, "run_times": {"this_property": ["Our DFT code, HSE06 single point with band energies (9 atoms, 112 k-points, bands at 5 k-points): 1.9 min on 16 vCPUs (AMD EPYC)."]}}